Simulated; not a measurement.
{"formula": "FeGaO3", "space_group": "R-3c", "property": "random alloy", "of": {"alloy": "(Fe1-xGax)2O3", "x": 0.5}, "method": {"name": "r²SCAN+U (U = 2.5 eV on Fe) on a special quasirandom cell of 60 atoms, at 0 K and without the entropy of mixing; the gap is HSE06's without spin–orbit coupling, from that cell's highest filled level to its lowest empty one", "program": "The DFT code, and icet 4.0 for the arrangement", "known_error": "In our tests on 44 magnetic insulators of 3d metals, HSE06 missed the measured gap, mostly an edge of absorption, by 0.7 eV on average, and was usually too wide."}, "notes": ["The gap is that of one small arrangement, whose outermost levels may lie on a few atoms, so it can differ in a larger cell.", "r²SCAN+U can choose the wrong magnetic order for an end member, or give one to a crystal that really has none.", "The distances are means over each shared site's 6 nearest atoms.", "The formation energy is relative to Fe's fitted energy, α-Ga and O₂'s fitted energy."], "values": {"band_gap_eV": 3.56, "mixing_energy_meV_per_atom": 18.9, "interaction_parameter_eV_per_shared_site": 0.189, "formation_energy_eV_per_atom": -1.911, "net_spin_moment_μB_per_atom": 0.0, "mean_sizes_of_spin_moments_in_atomic_spheres_μB": {"Fe": 3.92, "O": 0.07}, "density_g_per_cm3": 5.81, "volume_Å3_per_atom": 9.93, "volume_above_vegards_law_percent": 0.4, "mean_nearest_neighbour_distances_Å": {"Fe–O": 2.03, "Ga–O": 2.01}}, "measured": ["Measured on undoped GaFeO3 (orthorhombic Pna21): band gap 2.2 eV (powder, 300 K, UV-vis diffuse reflectance).", "Measured on undoped GaFeO3 (Pna21): band gap 2.7 eV (approximate value, photocatalyst powder)."], "structure": {"cell": {"a": 5.027, "c": 13.608}, "sites": [[{"Fe": 0.5, "Ga": 0.5}, "12c", 0, 0, 0.1447], ["O", "18e", 0.3043, 0, 0.25]], "relaxed_in": "r²SCAN+U", "starting_structure": "one between the relaxed Fe2O3 and Ga2O3, both begun in the structure of Fe2O3, which is a measured one from the Crystallography Open Database"}, "ground_state": {"method": "r²SCAN+U", "program": "dft", "energy_above_hull_meV_per_atom": 28}, "notes_on_the_results": {"notes": ["Among measured and predicted phases the hull is of Fe2O3 (R-3c) and Ga2O3 (C2/m), and lies 9 meV per atom below the end members in this structure, from which the mixing energy is taken.", "The cell's spins were started in the antiferromagnetic order that was found for Fe2O3. No other start was tried, so a lower state may exist, and a real alloy's spins may be disordered. The mixing energy is taken from each end member's own lowest state, which for Ga2O3 has no moments.", "The structure is the supercell's average, in Fe2O3's symmetry, and the atoms lie up to 0.04 Å from its sites. A learned potential took the relaxation's first steps, and DFT finished it.", "Another structure of this formula, one from the Materials Project in space group Pna2_1, lies 18 meV per atom below the crystal. That structure has a formation energy of −1.930 eV per atom and 10.5 Å³ per atom, and is listed with 40 atoms in its primitive cell. On its own mesh of k-points, that structure's gap is 2.6 eV in r²SCAN+U (a full calculation may find another magnetic order, and a gap that differs by about 1 eV). The Materials Project or the COD lists a sample in that space group."]}, "run_times": {"this_property": ["r²SCAN+U single point, 18 runs: from 4 s (10 atoms, 108 k-points, spin-polarised, light settings) to 15 s (10 atoms, 432 k-points, spin-polarised) on 4 vCPUs, summing to 2.4 min.", "r²SCAN+U relaxation (10 atoms, 108 k-points, spin-polarised, 5 steps): 8 s on 4 vCPUs (Intel Xeon 6975P-C).", "r²SCAN+U relaxation (10 atoms, 108 k-points, spin-polarised, 6 steps): 4 s on 16 vCPUs (AMD EPYC 9R45).", "r²SCAN+U single point with band energies, 3 runs (10 atoms, 432 k-points, spin-polarised): from 12 s (bands at 61 k-points) to 25 s (bands at 94 k-points) on 4 vCPUs, summing to 59 s.", "The learned potential PET-MAD, first guess at the structure, which DFT may not use (10 atoms): 11 s on 4 vCPUs (AMD EPYC).", "r²SCAN single point, 2 runs (10 atoms): 6 s (98 k-points, spin-polarised) and 7 s (432 k-points) on 4 vCPUs (AMD EPYC).", "r²SCAN relaxation (10 atoms, 98 k-points, 5 steps): 6 s on 4 vCPUs (AMD EPYC).", "r²SCAN single point with band energies, 2 runs (10 atoms, 432 k-points): 9 s (bands at 24 k-points) and 13 s (bands at 91 k-points) on 4 vCPUs (AMD EPYC).", "The learned potential PET-OMat, relaxations of the shaken end members, with the choice of their supercell (60 atoms): 22 s on 4 vCPUs (AMD EPYC).", "icet and the learned potential PET-OMat, search for a special quasirandom structure, and its relaxation to start DFT from (60 atoms): 23 s on 4 vCPUs (AMD EPYC).", "r²SCAN+U relaxation (60 atoms, 3×3×3 k-mesh, spin-polarised, 5 steps): 1.8 min on 16 vCPUs (AMD EPYC).", "r²SCAN+U single point (60 atoms, 80 k-points, spin-polarised): 2.7 min on 16 vCPUs (Intel Xeon).", "r²SCAN+U single point with band energies, 2 runs (60 atoms, 80 k-points, spin-polarised): 2.9 min (bands at 39 k-points) and 5.0 min (bands at 110 k-points) on 16 vCPUs (AMD EPYC).", "HSE06 single point with band energies (60 atoms, 12 k-points, bands at 4 k-points, spin-polarised): 3.1 min on 32 vCPUs (AMD EPYC).", "Together these used 5.3 vCPU-hours.", "Its runs, timed or not, include those on its pure end members."]}}